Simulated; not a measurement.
{"formula": "Ba4RuIr2O10", "space_group": "Cmc2_1", "property": "Mössbauer parameters", "of": {"nucleus": "99Ru"}, "method": {"name": "r²SCAN", "program": "dft", "known_error": "In our tests its isomer shifts missed 11 measured ones by 0.06 mm/s on average, of a range of 1.9."}, "notes": ["The parameters are for atoms at rest. Velocities are for the γ ray of 89.4 keV. The coupling is eQVzz, for the excited level's tabulated quadrupole moment Q of +231 mb (Stone, IAEA, INDC(NDS)-0833, 2021).", "The hyperfine field rests on the calculated magnetic order, leaves out its orbital and dipolar parts, which can be as large, and isn't given as a value. In our tests on two oxides, with parallel spins, it was 0.9 and 2.9 times the measured one.", "The isomer shift is against Ru metal, from the density at the nucleus by a straight line that is fitted to the measured shifts of 11 sites. Four of those are complex ions, which we calculated in salts of our own choice. We haven't compared this nucleus's calculated couplings with measured ones.", "Spin–orbit coupling is left out, which can move the gradients at and beside Ir. In our tests it moved some heavy elements' by next to nothing, and Bi's in Bi₂Se₃ by over half.", "The gradients are those of the magnetic state, whose order, uneven filling of the orbitals or slight distortion can give a site a gradient or an asymmetry that the structure's symmetry forbids.", "The gradient at Ru depends on how its open d shell is filled, which spin–orbit coupling, left out here, can change. In our tests on four salts of Fe with nearly degenerate d orbitals, the splittings were mostly 1.6 to 3 times too large.", "The remaining notes are on the crystal's structure and ground state.", "The ground state's band edges weren't searched for again with spin–orbit coupling, so its gap with that may be too wide. The ground state's two gaps alone don't show whether spin–orbit coupling has inverted the bands.", "With spin–orbit coupling a gap in r²SCAN is usually too narrow, unless the bands are inverted, so it needn't be nearer the real one than the gap without.", "The magnetic orders were compared without spin–orbit coupling, which is strong on Ru, and can change which is lowest.", "r²SCAN can choose the wrong magnetic order, or give one to a crystal that really has none."], "caution": "The crystal's structure or ground state is in some doubt; see the notes after the results.", "values": {"sites": {"Ru": {"isomer_shift_mm_per_s": -0.16, "quadrupole_coupling_mm_per_s": -0.14, "Vzz_1e21_V_per_m2": -1.75, "asymmetry": 0.22, "Vzz_axis": "at 59° to its shortest bond (to O)", "contact_hyperfine_field_T": null}}}, "structure": {"cell": {"a": 5.793, "b": 13.279, "c": 13.17}, "sites": [["Ba", "4a", 0, 0.0104, 0], ["Ba", "4a", 0, 0.2121, 0.2458], ["Ba", "4a", 0, 0.2849, 0.524], ["Ba", "4a", 0, 0.4918, 0.771], ["Ru", "4a", 0, 0.3749, 0.0347], ["Ir", "4a", 0, 0.1274, 0.736], ["Ir", "4a", 0, 0.2505, 0.8848], ["O", "4a", 0, 0.021, 0.229], ["O", "4a", 0, 0.2145, 0.0353], ["O", "4a", 0, 0.2879, 0.7337], ["O", "4a", 0, 0.4823, 0.5336], ["O", "8b", 0.2321, 0.1388, 0.8517], ["O", "8b", 0.2295, 0.3616, 0.9196], ["O", "8b", 0.2485, 0.1318, 0.6312]], "relaxed_in": "r²SCAN", "starting_structure": "a guess, made by putting other elements into another crystal's structure, and relaxing or resizing it with learned potentials"}, "ground_state": {"method": "r²SCAN", "program": "dft", "energy_above_hull_meV_per_atom": 0, "magnetic_order": "ferromagnetic", "kind_of_order_is_decided_in_this_method": false}, "notes_on_the_results": {"notes": ["At Ru the calculation gives a contact hyperfine field of −35.1 T, counted as positive along the crystal's net spin moment.", "By Löwdin's projections, Ru's d orbitals hold 6.19 electrons, and dxy + dx²−y² − (dxz + dyz)/2 − dz² is −0.08, with z along the axis of Vzz. These counts move charge from anions to cations, so they compare only between sites with like neighbours, and to about 0.03 electron. A positive imbalance makes Vzz more positive, but uneven p orbitals, which aren't counted, often outweigh it.", "The remaining notes are on the crystal's structure and ground state.", "The magnetic order is undecided, since the lowest states are too close to rank with confidence.", "Without a U, the gap in r²SCAN of a compound with moments on an open d shell can be several times too narrow."]}, "run_times": {"this_property": ["r²SCAN single point with electric field gradients (34 atoms, 80 k-points, spin-polarised): 79 s on 16 vCPUs (AMD EPYC).", "r²SCAN single point (34 atoms, 80 k-points, spin-polarised): 1.8 min on 16 vCPUs (AMD EPYC).", "Together these used 49 vCPU-minutes."]}}